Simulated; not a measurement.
{"formula": "MnIn2Br6Cl2", "space_group": "C2/m", "property": "band gap", "method": {"name": "HSE06, without phonons or spin–orbit coupling", "program": "dft", "known_error": "We have no test on such magnets, and in our tests on 44 magnetic insulators of 3d metals HSE06 missed the measured gap by 0.7 eV on average."}, "notes": ["Whether the gap is direct is judged in the zone of the magnetic cell, which is twice as large as the crystal's primitive cell and folds its bands.", "Excitations within a partly filled d shell can absorb light far below this gap.", "HSE06 with spin–orbit coupling isn't set up here for magnets.", "Spin–orbit coupling, which is left out, may change this gap.", "The remaining notes are on the crystal's structure and ground state.", "r²SCAN+U+rVV10 can choose the wrong magnetic order, or give one to a crystal that really has none."], "caution": "The crystal's structure or ground state is in some doubt; see the notes after the results.", "structure": {"cell": {"a": 14.033, "b": 7.738, "c": 6.411, "beta": 95.09}, "sites": [["Mn", "2a", 0, 0, 0], ["In", "4i", 0.1714, 0, 0.6121], ["Br", "4i", 0.3445, 0, 0.7145], ["Br", "8j", 0.0778, 0.2443, 0.7658], ["Cl", "4i", 0.1585, 0, 0.2339]], "relaxed_in": "r²SCAN+U+rVV10 (U = 1.7 eV on Mn)", "starting_structure": "a calculated one from the Open Quantum Materials Database"}, "values": {"band_gap_eV": 3.4, "gap_type": "direct", "least_direct_gap_eV": 3.4, "band_gap_with_spin_orbit_eV": null, "sizes_of_the_largest_moments_within_atomic_spheres_μB": {"Mn": 4.51}}, "ground_state": {"method": "r²SCAN+U+rVV10", "program": "dft", "energy_above_hull_meV_per_atom": 92, "band_gap_eV": 2.67, "magnetic_order": "antiferromagnetic"}, "notes_on_the_results": {"notes": ["The remaining notes are on the crystal's structure and ground state.", "The crystal's relaxation moved far from the starting structure."]}, "run_times": {"this_property": ["HSE06 single point with band energies (22 atoms, 12 k-points, bands at 6 k-points, spin-polarised): 47 s on 32 vCPUs (Intel Xeon)."]}}